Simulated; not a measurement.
{"title": "HF turning NH₂ into NH₃, on bare GaN(10-10) (after 2 HF)", "sort": "an anion's removal by an acid", "process": "chemical etching, by neutral molecules or atoms in a vacuum, with no ions, light or solvent", "equation": "*Ga + *NH₂ + HF(g) → *Ga–F + NH₃(g)", "notation": "A star marks an atom that is bound to the rest of the solid, a dot a dangling bond, and (g) one molecule or atom in the gas. A cation is written with every halogen that touches it, shared ones included, and without its other anions, so that isn't its valence.", "surface": "bare GaN(10-10). The surface had already been through *Ga + *N + HF(g) → *Ga–F + *N–H. Then came *Ga + *NH + HF(g) → *Ga–F + *NH–H. Each earlier step gave the lowest such product that a search found, whatever its barrier.", "molecules": ["HF, hydrogen fluoride"], "series": [{"series": "A molecule parts over two of the surface's atoms (the etchant: HF; the proton's relay: none; the earlier steps: 2 × HF on one anion; the atoms to which its halves are drawn: a cation and NH₂)", "what_changes": "the surface and its site", "here": "bare GaN(10-10); Ga and NH₂"}, {"series": "A molecule parts over two of the surface's atoms (the etchant: HX; the proton's relay: none; the surface: bare GaN(10-10); the earlier steps: 2 × HX on one N; the atoms to which its halves are drawn: Ga and NH₂)", "what_changes": "the halogen X", "here": "F"}], "method": {"slab": "The slab was cut from the bulk crystal, with 4 bilayers and a bare, relaxed back. The lowest 2 are held. For this record DFT relaxed all but the 48 held atoms of the slab's 100 (Ga₄₈N₄₈H₂F₂), in a periodic cell of 10.85 by 10.35 Å at 118° (0.99 nm²) that is 25 Å high. The cell's sides and the held atoms' places were set beforehand, with our DFT code, another plane-wave PAW code.", "dft": "Plane-wave PAW DFT in VASP 6.6.1, with a cutoff of 500 eV, the Γ point alone, Gaussian smearing of 0.01 eV and a dipole correction. Each gas is one molecule in a box, at the same cutoff. The PAW datasets are VASP's F_GW_new, Ga_d, H_GW and N_GW_new, whose projectors are applied in real space on slabs. Structures were converged on r²SCAN+rVV10's own forces, to 0.03 eV/Å unless a doubt says otherwise, by our optimiser, in which a learned potential only chooses the next point. Each energy is then a single point from a fresh start, with its total moment held at a whole number. Where a closed shell on a slab had orbitals that polarise easily, or a narrow gap, a start with opposed moments was tried too, and a triplet if that won, if the gap was narrow or, in r²SCAN+rVV10, if one atom had filled and empty levels close together. A molecule with a small gap was tried at other total moments. Other methods began from r²SCAN+rVV10's moments, and on a slab kept an open shell's total. The lowest state is given, and that search can miss a lower one. The values in HSE06-D3(BJ), rev-vdW-DF2 and RPBE are such single points on r²SCAN+rVV10's structures, and not those methods' own minima or saddles. RPBE has no dispersion term, so can put a state that dispersion binds, as it does a large adsorbed molecule, far too high. Short launches in RPBE start each run, seed its spins, and print the charges of r²SCAN+rVV10's orbitals, which they then hold still. Their energies and forces, of which VASP can warn, aren't used. HSE06's exact exchange is on VASP's coarser grid (PRECFOCK = Fast), which by an estimate puts about 1% of such cases off by 0.02 to 0.05 eV, or over 10% of a small value.", "search": "Paths were searched with the potential PET-MAD (PET-MAD-S 1.6, learned from r²SCAN without spin), with D3(BJ) added. From 4 choices of reacting atoms it relaxed 98 poses with the bonds half made, tried to climb from 4 of them to saddles, and drove the bonds from 10 other starts, and found 3 paths, repeats included. The choices were of these sorts: over two bonded atoms; over two atoms that aren't bonded. One of the lowest paths was then tried in DFT. Each saddle has a negative curvature in DFT, and was followed down on both sides. A lower path, or another reaction altogether, may exist. Any barrier between the gas and the path's start wasn't searched for in DFT. Beside those counts, a second search from 24 new starts, with another learned potential, offered DFT no further path. The lowest product was also sought by a second search, from new starts.", "zero_point_terms": "They are harmonic, from the vibrations of 16 atoms at and around the reacting bonds, with all the others held. DFT's are from central differences of 0.03 Å, which soften the turning of an X–H, so that a free H₂'s or HF's reads up to about 200i cm⁻¹. "}, "known_errors": ["This sort of step hasn't been checked against measurements. Where 17 saddles from the same search were set against experiments, mostly for small molecules on silicon and metals, r²SCAN+rVV10's energy from the gas was off by 0.38 eV on average (70% of their mean size), and too low in 16. These checks, and any counts of repeated searches, are from calculations in our DFT code, another code. The quickest 26 of 28 steps that were searched afresh in both codes had the same sort of outcome, though in one a search found only a part of the path. Their r²SCAN+rVV10 barriers and other energies differed by a mean 0.018 eV (under 2%), and by at most 0.05 eV but for two reaction energies (0.13 and 0.28 eV), whose searches probably found different products. The other 2 weren't compared.", "In a random 44 steps with a whole barrier, a harder search from another seed moved that by a mean 0.04 eV (3%), and lowered no highest saddle by over 0.05 eV, but in two it found only a barrier 0.3 or 0.5 eV (5 or 48%) higher. Of eight with a partial or stray path, it lowered one by 1.05 eV (75% of those barriers' mean). Of 11 with no barrier, it gave a saddle in one. ", "Energies are electronic ones, extrapolated to no smearing, with no zero-point, thermal or entropy terms and no spin–orbit coupling. They hold for this slab and coverage, and the slab's size wasn't varied for this case.", "A surface that earlier steps prepared may not be in its lowest form. "], "reacting_bonds": {"mechanism_searched": "The molecule's F goes to Ga. Its H goes to NH₂, which leaves as NH₃.", "site_and_mechanism": "over two atoms that aren't bonded", "bonds_to_form": ["Ga90–F101", "N91–H102"], "bonds_to_break": ["F101–H102"], "bonds_free_to_break_or_stay": ["N91–Ga74", "N91–Ga76"]}, "outcome": "One saddle was found on the path. The step's largest rise is from the path's start to the products apart.", "values": [{"quantity": "barrier", "definition": "The energy of the saddle less that of the path's start.", "eV": {"r²SCAN+rVV10": 1.71, "HSE06-D3(BJ)": 1.86, "rev-vdW-DF2": 1.6, "RPBE": 1.61}, "agreement": "The slab's 3 methods with dispersion span 0.26 eV, or 15% of r²SCAN+rVV10's value.", "zero_point_term_to_add_eV": {"r²SCAN+rVV10": -0.14}}, {"quantity": "saddle's energy from the gas", "definition": "The energy of the saddle less that of the reactants apart. It's negative where the saddle lies below the gas's level.", "eV": {"r²SCAN+rVV10": 0.7, "HSE06-D3(BJ)": 0.99, "rev-vdW-DF2": 0.75, "RPBE": 1.14}, "agreement": "The slab's 3 methods with dispersion agree on the sign, and span 0.29 eV, or 41% of r²SCAN+rVV10's value. RPBE, without dispersion, has the same sign as r²SCAN+rVV10.", "zero_point_term_to_add_eV": {"r²SCAN+rVV10": -0.06}}, {"quantity": "reverse barrier", "definition": "The energy of the saddle less that of the path's end.", "eV": {"r²SCAN+rVV10": 0.83, "HSE06-D3(BJ)": 0.95, "rev-vdW-DF2": 0.82, "RPBE": 1.04}, "agreement": "The slab's 3 methods with dispersion span 0.13 eV, or 16% of r²SCAN+rVV10's value.", "zero_point_term_to_add_eV": {"r²SCAN+rVV10": -0.15}}, {"quantity": "largest rise", "definition": "Each method's own largest rise from one state to a later one, between the reactants and the products, among the states that it calculated. In r²SCAN+rVV10 it's from the path's start to the products apart. In r²SCAN+rVV10 its surface after the step lies 1.86 eV above the lowest product found, so a better way to the gas may need up to that much less.", "eV": {"r²SCAN+rVV10": 2.88, "HSE06-D3(BJ)": 2.84, "rev-vdW-DF2": 2.5, "RPBE": 1.61}, "agreement": "The slab's 3 methods with dispersion span 0.38 eV, or 13% of r²SCAN+rVV10's value.", "zero_point_term_to_add_eV": {"r²SCAN+rVV10": -0.13}}, {"quantity": "adsorption energy", "definition": "The energy of the path's start less that of the reactants apart. It's negative where the gas binds, before it reacts. Only places near the reacting sites were searched.", "eV": {"r²SCAN+rVV10": -1.02, "HSE06-D3(BJ)": -0.87, "rev-vdW-DF2": -0.84, "RPBE": -0.47}, "agreement": "The slab's 3 methods with dispersion agree on the sign, and span 0.18 eV, or 18% of r²SCAN+rVV10's value. RPBE, without dispersion, has the same sign as r²SCAN+rVV10.", "zero_point_term_to_add_eV": {"r²SCAN+rVV10": 0.08}}, {"quantity": "reaction energy", "definition": "The energy of the products apart less that of the reactants apart. It's negative where the step releases energy. The surface after was relaxed from this path's end, and may not be in its lowest form.", "eV": {"r²SCAN+rVV10": 1.86, "HSE06-D3(BJ)": 1.97, "rev-vdW-DF2": 1.66, "RPBE": 1.02}, "agreement": "The slab's 3 methods with dispersion agree on the sign, and span 0.31 eV, or 17% of r²SCAN+rVV10's value. RPBE, without dispersion, has the same sign as r²SCAN+rVV10.", "zero_point_term_to_add_eV": {"r²SCAN+rVV10": -0.05}}, {"quantity": "reaction energy to the lowest product found", "definition": "The same equation's energy, to the lowest product of a separate search over sites and conformers, which a learned potential proposed and DFT relaxed. No path to that product was calculated. This case's series take this value. Its route or site: over two bonded atoms. In it Ga74 is bonded to N96, F101, N80 and N67; Ga76 is bonded to N93, F101, N82 and N69; F101 is bonded to Ga74 and Ga76.", "eV": {"r²SCAN+rVV10": -0.01, "HSE06-D3(BJ)": 0.15, "rev-vdW-DF2": 0.01, "RPBE": -0.35}, "agreement": "The slab's 3 methods with dispersion lie on both sides of zero, and span 0.16 eV."}, {"quantity": "reaction energy before anything leaves", "definition": "The energy of the path's end less that of the reactants apart.", "eV": {"r²SCAN+rVV10": -0.14, "HSE06-D3(BJ)": 0.04, "rev-vdW-DF2": -0.07, "RPBE": 0.1}, "agreement": "The slab's 3 methods with dispersion disagree on the sign, and span 0.18 eV, or 129% of r²SCAN+rVV10's value. RPBE, without dispersion, has the opposite sign to r²SCAN+rVV10.", "zero_point_term_to_add_eV": {"r²SCAN+rVV10": 0.08}}, {"quantity": "desorption energy of what leaves", "definition": "The energy of the products apart less that of the path's end. It includes the surface's relaxation afterwards, and no barrier to it was searched for. In r²SCAN+rVV10 its surface after the step lies 1.86 eV above the lowest product found, so a better way to the gas may need up to that much less.", "eV": {"r²SCAN+rVV10": 2.0, "HSE06-D3(BJ)": 1.93, "rev-vdW-DF2": 1.73, "RPBE": 0.92}, "agreement": "The slab's 3 methods with dispersion agree on the sign, and span 0.27 eV, or 14% of r²SCAN+rVV10's value. RPBE, without dispersion, has the same sign as r²SCAN+rVV10.", "zero_point_term_to_add_eV": {"r²SCAN+rVV10": -0.13}}], "rate_constants": {"about": "log₁₀ of rates in s⁻¹ over one saddle at one site, by harmonic transition-state theory. Each takes its method's energies, and r²SCAN+rVV10's quantum vibrations of the atoms that the zero-point terms cover, with those under 50 cm⁻¹ raised to that. The spread is that of the methods with dispersion. It isn't the whole error, since tunnelling, other paths, anharmonic motion and the other atoms' entropy are left out. None is given where a barrier is too low for the theory, or from a molecule that the method binds by under 3kT. They haven't been checked against measurements, and aren't rates of growth or etching.", "tables": [{"of": "From the gas over the saddle. It's for a free site and an ideal gas at 1 Torr, and holds while adsorbed molecules mostly desorb again. None is given where they would mostly fill the site. The products lie above this saddle, so the whole step can be far slower.", "rates": [{"celsius": 250, "log10_per_second": {"r²SCAN+rVV10": -3.1, "HSE06-D3(BJ)": -5.9, "rev-vdW-DF2": -3.7, "RPBE": -7.4}, "spread_in_decades": 2.8}, {"celsius": 600, "log10_per_second": {"r²SCAN+rVV10": -0.6, "HSE06-D3(BJ)": -2.3, "rev-vdW-DF2": -0.9, "RPBE": -3.1}, "spread_in_decades": 1.7}]}, {"of": "From the path's start over the saddle. The molecule can desorb instead, so this doesn't rank gases by how readily they react. The products lie above this saddle, so the whole step can be far slower.", "rates": [{"celsius": 25, "log10_per_second": {"r²SCAN+rVV10": -13.8, "HSE06-D3(BJ)": -16.2, "rev-vdW-DF2": -11.8, "RPBE": -11.9}, "spread_in_decades": 4.4}, {"celsius": 250, "log10_per_second": {"r²SCAN+rVV10": -2.1, "HSE06-D3(BJ)": -3.4, "rev-vdW-DF2": -0.9, "RPBE": -1.0}, "spread_in_decades": 2.5}, {"celsius": 600, "log10_per_second": {"r²SCAN+rVV10": 4.2, "HSE06-D3(BJ)": 3.4, "rev-vdW-DF2": 4.9, "RPBE": 4.8}, "spread_in_decades": 1.5}]}, {"of": "Backwards from the path's end over the saddle. The molecule can desorb instead, so this doesn't rank gases by how readily they react.", "rates": [{"celsius": 25, "log10_per_second": {"r²SCAN+rVV10": 0.4, "HSE06-D3(BJ)": -1.5, "rev-vdW-DF2": 0.6, "RPBE": -3.0}, "spread_in_decades": 2.1}, {"celsius": 250, "log10_per_second": {"r²SCAN+rVV10": 5.4, "HSE06-D3(BJ)": 4.3, "rev-vdW-DF2": 5.5, "RPBE": 3.4}, "spread_in_decades": 1.2}, {"celsius": 600, "log10_per_second": {"r²SCAN+rVV10": 8.1, "HSE06-D3(BJ)": 7.4, "rev-vdW-DF2": 8.2, "RPBE": 6.9}, "spread_in_decades": 0.8}]}]}, "states": {"about": "All of these are r²SCAN+rVV10's, unless a key names another method. An atom's number is its place in the cell, and a bonded neighbour is any atom within about 1.3 times the sum of the covalent radii, which at a saddle can be a mere contact. Energies count from the surface before the step, with any arriving gas far away. An imaginary wavenumber is from DFT's curvature along a direction that the optimiser's model gave, so its size is roughly a lower limit. Stiff vibrations are the harmonic ones above 1300 cm⁻¹, of the atoms around the reacting bonds alone. A slab's gap and edges are those of the whole thin slab at its k-points, surface states and underside included, so they aren't the material's own. Where a molecule has no bound empty level, its LUMO is a state of its box. The dipole is the whole cell's, and is positive where its positive end is on top. Bader's charges are from VASP's smooth valence density, in basins that critic2 found, and in tests lay up to 0.23 e from those of our DFT code (about 6% of Si's, and 10% of H's). ", "in_order": [{"state": "the surface before the step", "is": "a minimum", "lengths_Å": {"N91–Ga74": 1.95, "N91–Ga76": 1.95}, "stiff_vibrations_per_cm": [1621, 3242, 3362], "bonded_neighbours_Å": {"Ga74": "N96 1.87, N91 1.95, N80 1.96, N67 1.99", "Ga76": "N93 1.87, N91 1.95, N82 1.96, N69 1.99", "Ga90": "N96 1.82, N79 1.88, N84 1.91", "N91": "H98 1.02, H100 1.03, Ga74 1.95, Ga76 1.95"}, "bader_charges_e": {"Ga74": 1.64, "Ga76": 1.64, "Ga90": 1.52, "N91": -1.47}, "gap_eV": {"r²SCAN+rVV10": 2.03, "HSE06-D3(BJ)": 2.94}, "band_edges_from_the_vacuum_eV": {"r²SCAN+rVV10": {"highest_filled": -6.72, "lowest_empty": -4.68}, "HSE06-D3(BJ)": {"highest_filled": -7.22, "lowest_empty": -4.27}}, "dipole_e_Å": -0.46}, {"state": "the arriving gas", "is": "a molecule of HF", "lengths_Å": {"F101–H102": 0.92}, "stiff_vibrations_per_cm": [4055], "bonded_neighbours_Å": {"F101": "H102 0.92", "H102": "F101 0.92"}, "bader_charges_e": {"F101": -0.77, "H102": 0.77}, "homo_lumo_gap_eV": {"r²SCAN+rVV10": 9.72, "HSE06-D3(BJ)": 10.73}}, {"state": "the path's start", "is": "a minimum", "energy_eV": -1.02, "lengths_Å": {"Ga90–F101": 2.05, "N91–H102": 3.66, "F101–H102": 1.0, "N91–Ga74": 1.96, "N91–Ga76": 1.95}, "stiff_vibrations_per_cm": [1606, 2583, 3235, 3492], "bonded_neighbours_Å": {"Ga74": "N96 1.86, N80 1.96, N91 1.96, N67 1.98", "Ga76": "N93 1.88, N91 1.95, N82 1.96, N69 1.98", "Ga90": "N96 1.84, N79 1.91, N84 1.94, F101 2.05", "N91": "H98 1.02, H100 1.03, Ga76 1.95, Ga74 1.96", "F101": "H102 1.00, Ga90 2.05", "H102": "F101 1.00"}, "bader_charges_e": {"Ga74": 1.64, "Ga76": 1.64, "Ga90": 1.66, "N91": -1.43, "F101": -0.78, "H102": 0.77, "sum over the atoms from the gas": -0.01}, "gap_eV": {"r²SCAN+rVV10": 2.02, "HSE06-D3(BJ)": 2.93}, "dipole_e_Å": -0.31}, {"state": "the saddle", "is": "a saddle", "energy_eV": 0.7, "lengths_Å": {"Ga90–F101": 2.07, "N91–H102": 1.32, "F101–H102": 1.2, "N91–Ga74": 2.09, "N91–Ga76": 2.34}, "angles_deg": {"H102–F101–Ga90": 99, "F101–H102–N91": 169, "Ga74–N91–H102": 88, "Ga76–N91–H102": 159}, "imaginary_wavenumber_per_cm": 864, "stiff_vibrations_per_cm": [1461, 1488, 1589, 3190, 3258], "bonded_neighbours_Å": {"Ga74": "N96 1.84, N80 1.94, N67 1.96, N91 2.09", "Ga76": "N93 1.86, N82 1.92, N69 1.96, N91 2.34", "Ga90": "N96 1.84, N79 1.92, N84 1.99, F101 2.07", "N91": "H98 1.03, H100 1.04, H102 1.32, Ga74 2.09, Ga76 2.34", "F101": "H102 1.20, Ga90 2.07", "H102": "F101 1.20, N91 1.32"}, "bader_charges_e": {"Ga74": 1.63, "Ga76": 1.58, "Ga90": 1.66, "N91": -1.5, "F101": -0.75, "H102": 0.61}, "gap_eV": {"r²SCAN+rVV10": 1.9, "HSE06-D3(BJ)": 2.81}, "dipole_e_Å": -0.54}, {"state": "the path's end", "is": "a minimum", "energy_eV": -0.14, "lengths_Å": {"Ga90–F101": 1.78, "N91–H102": 1.03, "F101–H102": 3.18, "N91–Ga74": 2.11, "N91–Ga76": 2.89}, "stiff_vibrations_per_cm": [1390, 1602, 1662, 3137, 3307, 3338], "bonded_neighbours_Å": {"Ga74": "N96 1.84, N80 1.95, N67 1.96, N91 2.11", "Ga76": "N93 1.83, N82 1.89, N69 1.91", "Ga90": "F101 1.78, N96 1.88, N79 1.96, N84 2.00", "N91": "H98 1.03, H102 1.03, H100 1.04, Ga74 2.11", "F101": "Ga90 1.78", "H102": "N91 1.03"}, "bader_charges_e": {"Ga74": 1.61, "Ga76": 1.52, "Ga90": 1.74, "N91": -1.42, "F101": -0.75, "H102": 0.49}, "gap_eV": {"r²SCAN+rVV10": 1.75, "HSE06-D3(BJ)": 2.66}, "dipole_e_Å": -0.71}, {"state": "the surface after the step", "is": "a minimum", "lengths_Å": {"Ga90–F101": 1.77}, "bonded_neighbours_Å": {"Ga74": "N96 1.80, N80 1.90, N67 1.92", "Ga76": "N93 1.82, N82 1.89, N69 1.92", "Ga90": "F101 1.77, N96 1.89, N79 1.95, N84 2.01", "F101": "Ga90 1.77"}, "bader_charges_e": {"Ga74": 1.5, "Ga76": 1.51, "Ga90": 1.76, "F101": -0.74}, "gap_eV": {"r²SCAN+rVV10": 1.74, "HSE06-D3(BJ)": 2.66}, "band_edges_from_the_vacuum_eV": {"r²SCAN+rVV10": {"highest_filled": -7.65, "lowest_empty": -5.9}, "HSE06-D3(BJ)": {"highest_filled": -8.19, "lowest_empty": -5.53}}, "dipole_e_Å": -1.06}, {"state": "the leaving gas", "is": "a molecule of NH₃", "lengths_Å": {"N91–H102": 1.01}, "stiff_vibrations_per_cm": [1662, 1662, 3443, 3565, 3565], "bonded_neighbours_Å": {"N91": "H102 1.01, H98 1.01, H100 1.01", "H102": "N91 1.01"}, "bader_charges_e": {"N91": -1.2, "H102": 0.39}, "homo_lumo_gap_eV": {"r²SCAN+rVV10": 6.21, "HSE06-D3(BJ)": 6.76}}]}, "structures": {"about": "Positions in Å of the reacting groups and the atoms that hold them, with the vacuum along +z. The minima and saddles are r²SCAN+rVV10's. The slab is periodic in its plane, so two bonded atoms may be printed a cell apart.", "the path's start": "N67 -4.62 8.56 12.43; N69 -1.87 10.06 12.45; Ga74 -5.01 9.12 14.29; Ga76 -2.14 10.68 14.31; N79 -3.40 6.20 14.23; N80 -5.86 10.88 14.24; N82 -3.14 12.37 14.25; N84 -6.16 4.75 14.29; Ga90 -5.13 6.20 15.05; N91 -3.39 9.57 15.31; N93 -0.48 10.81 15.16; N96 -6.02 7.81 15.15; H98 -2.98 8.79 15.81; H100 -3.73 10.18 16.07; F101 -4.50 5.85 16.97; H102 -3.66 6.38 17.08", "the saddle": "N67 -4.61 8.57 12.44; N69 -1.88 10.05 12.45; Ga74 -5.02 9.14 14.26; Ga76 -2.14 10.71 14.28; N79 -3.36 6.22 14.25; N80 -5.84 10.89 14.26; N82 -3.14 12.36 14.27; N84 -6.12 4.78 14.34; Ga90 -5.08 6.31 15.08; N91 -3.46 9.34 15.64; N93 -0.51 10.79 15.17; N96 -6.08 7.86 15.06; H98 -2.51 9.07 15.96; H100 -3.76 10.09 16.28; F101 -4.08 7.14 16.68; H102 -3.89 8.23 16.22", "the path's end": "N67 -4.60 8.57 12.46; N69 -1.87 10.05 12.41; Ga74 -5.04 9.10 14.29; Ga76 -2.01 10.84 14.15; N79 -3.40 6.22 14.28; N80 -5.84 10.88 14.26; N82 -3.15 12.36 14.25; N84 -6.18 4.74 14.27; Ga90 -5.13 6.16 15.21; N91 -3.73 9.35 15.93; N93 -0.50 10.78 15.17; N96 -6.04 7.80 15.13; H98 -2.79 9.00 16.15; H100 -3.85 10.28 16.37; F101 -4.77 5.60 16.86; H102 -4.33 8.73 16.49"}, "run_times": ["search for the lowest product with the learned potential PET-MAD and D3(BJ), 3 runs (98 to 102 atoms): 161 to 310 s each on 16 vCPUs (AMD EPYC).", "r²SCAN+rVV10 relaxation in VASP, with the learned potential PET-MAD choosing the steps, 3 runs (96 to 98 atoms): 533 to 744 s each on 16 vCPUs (AMD EPYC).", "r²SCAN+rVV10 single point in VASP, after a rough start in RPBE, 15 runs (96 to 102 atoms): 249 to 1,085 s each on 32 vCPUs (AMD EPYC, Intel Xeon).", "r²SCAN+rVV10 relaxation of a molecule in VASP, with the learned potential PET-MAD choosing the steps, 3 runs (2 to 4 atoms): 79 to 112 s each on 8 vCPUs (AMD EPYC).", "r²SCAN+rVV10 single point of a molecule in VASP, after a rough start in RPBE, 3 runs (2 to 4 atoms): 94 to 120 s each on 8 vCPUs (AMD EPYC, Intel Xeon).", "r²SCAN+rVV10 relaxation in VASP, with the learned potential PET-MAD choosing the steps, 9 runs (98 to 102 atoms): 421 to 879 s each on 32 vCPUs (AMD EPYC, Intel Xeon).", "relaxations with the learned potential PET-MAD and D3(BJ), 2 runs (98 to 100 atoms): 210 to 213 s each on 8 vCPUs (AMD EPYC).", "search for the step's paths with the learned potential PET-MAD and D3(BJ) (102 atoms): 712 s on 16 vCPUs (AMD EPYC).", "starts for a second search with the learned potential PET-MAD and D3(BJ) (102 atoms): 227 s on 8 vCPUs (AMD EPYC).", "searches for saddles and their ends with a learned potential, and not DFT (102 atoms): 51 s on one shared H100.", "r²SCAN+rVV10 search for saddles and their ends in VASP, with the learned potential PET-MAD choosing the steps (102 atoms): 3,435 s on 32 vCPUs (AMD EPYC).", "first guesses at the step's saddles with the learned potential PET-MAD and D3(BJ) (102 atoms): 232 s on 16 vCPUs (AMD EPYC).", "relaxations with a learned potential, and not DFT (98 atoms): 9 s on one shared H100.", "checks of the proposed structures with the learned potential PET-MAD and D3(BJ) (102 atoms): 54 s on 8 vCPUs (AMD EPYC).", "rev-vdW-DF2 single point in VASP, after a rough start in RPBE, 6 runs (98 to 102 atoms): 258 to 419 s each on 16 vCPUs (AMD EPYC, Intel Xeon).", "RPBE single point in VASP, after a rough start in RPBE, 6 runs (98 to 102 atoms): 167 to 331 s each on 16 vCPUs (AMD EPYC).", "HSE06-D3(BJ) single point in VASP, after a rough start in RPBE, 6 runs (98 to 102 atoms): 428 to 720 s each on 32 vCPUs (AMD EPYC, Intel Xeon).", "rev-vdW-DF2 single point of a molecule in VASP, after a rough start in RPBE, 2 runs (2 to 4 atoms): 33 to 34 s each on 8 vCPUs (AMD EPYC).", "RPBE single point of a molecule in VASP, after a rough start in RPBE, 2 runs (2 to 4 atoms): 18 to 20 s each on 8 vCPUs (AMD EPYC).", "HSE06-D3(BJ) single point of a molecule in VASP, after a rough start in RPBE, 2 runs (2 to 4 atoms): 27 to 30 s each on 8 vCPUs (AMD EPYC).", "r²SCAN+rVV10 force constants by finite differences in VASP, 5 runs (98 to 102 atoms): 8,927 to 11,363 s each on 32 vCPUs (AMD EPYC).", "r²SCAN+rVV10 force constants by finite differences in VASP, 2 runs (2 to 4 atoms): 263 to 451 s each on 8 vCPUs (AMD EPYC)."]}